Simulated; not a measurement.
{"formula": "La3Al2Si2", "space_group": "C2/m", "property": "relaxed structure and formation energy", "method": {"name": "r²SCAN", "program": "dft", "known_error": "On alloys and other crystals with few anions or none in our tests, it missed measured formation enthalpies by 0.05 eV per atom and volumes by 1.5% on average. Its competing phases and elements may have used any of our builds. Put on one zero, their energies agreed within 0.13 meV per atom in nine of ten, but about one magnetic run in fifty ended in another state."}, "notes": ["A learned potential took the relaxation's first steps, and DFT finished it. No distortion of lower symmetry was looked for, except any that an order of spins or orbitals brings, so the crystal may be unstable against one.", "The hull is built from a list of measured and predicted phases of these elements, in the same method. Most of those were relaxed by a learned potential and then loosely by DFT, which in a few left the potential's cell as it was.", "The states at the Fermi level are averaged over about 0.1 eV.", "A label such as La1 counts that element's sites, in the structure's order.", "The formation energy is relative to double hcp La, fcc Al and diamond Si."], "structure": {"cell": {"a": 11.334, "b": 4.575, "c": 7.241, "beta": 110.1}, "sites": [["La", "2a", 0, 0, 0], ["La", "4i", 0.1757, 0, 0.5978], ["Al", "4i", 0.2959, 0, 0.0843], ["Si", "4i", 0.4873, 0, 0.6649]], "relaxed_in": "r²SCAN", "before_relaxation": {"source": "a calculated one from the Alexandria database", "space_group": "C2/m", "cell": {"a": 11.252, "b": 4.574, "c": 7.194, "beta": 109.39}, "sites": [["La", "2a", 0, 0, 0], ["La", "4i", 0.1745, 0, 0.5974], ["Al", "4i", 0.2976, 0, 0.0834], ["Si", "4i", 0.485, 0, 0.666]]}}, "values": {"formation_energy_eV_per_atom": -0.656, "energy_above_hull_meV_per_atom": 62, "cohesive_energy_eV_per_atom": 4.7, "band_gap_eV": 0.0, "states_at_fermi_level_per_eV_per_atom": 0.51, "unenhanced_sommerfeld_coefficient_mJ_per_K2_per_mol_of_atoms": 1.2, "density_g_per_cm3": 4.96, "volume_Å3_per_atom": 25.19, "magnetic_order": "none", "dimensions_of_bonding": 3, "is_polar": false, "nearest_neighbours_Å": {"Al–Si": 2.5, "Si–Si": 2.5, "La–Si": 3.14, "La–Al": 3.18}, "neighbours": {"La1": "6 Al (2 at 3.20 and 4 at 3.45 Å) and 4 Si at 3.30 Å", "La2": "5 Si (2 at 3.14, 2 at 3.28 and 1 at 3.40 Å), 3 Al (2 at 3.18 and 1 at 3.31 Å) and 3 La (2 at 3.42 and 1 at 3.74 Å)", "Al": "1 Si at 2.50 Å, 2 Al at 2.63 Å and 6 La at 3.18 to 3.45 Å", "Si": "1 Si at 2.50 Å, 1 Al at 2.50 Å (Si–Si–Al 107°) and 7 La at 3.14 to 3.40 Å"}, "lowest_mixture_of_other_formulas": [{"formula": "La2Al2Si", "space_group": "Cmcm", "share_of_atoms": 0.536, "formation_energy_eV_per_atom": -0.662, "structure_is_by_analogy": true}, {"formula": "La4Si3", "space_group": "I-43d", "share_of_atoms": 0.25, "formation_energy_eV_per_atom": -0.762, "structure_is_by_analogy": true}, {"formula": "LaAlSi", "space_group": "I4_1md", "share_of_atoms": 0.214, "formation_energy_eV_per_atom": -0.745, "structure_is_from": "the Materials Project"}], "energy_above_that_mixture_meV_per_atom": 49}, "notes_on_the_results": {"notes": ["The crystal lies 62 meV per atom above another structure of this formula, one built by analogy with a form of Ba₃Al₂Si₂, in space group Immm. That structure has a formation energy of −0.718 eV per atom and 25.8 Å³ per atom, and is listed with 7 atoms in its primitive cell. On its own mesh of k-points, that structure's gap is zero in r²SCAN.", "The relaxed crystal is itself among the listed phases, one from Alexandria.", "No lower state came from starting with parallel or opposed spins. The first, coarse run had moments, which died in the relaxation."]}, "run_times": {"relaxation_and_ground_state": ["The learned potential PET-MAD, first guess at the structure, which DFT may not use (7 atoms): 13 s on 4 vCPUs (Intel Xeon).", "r²SCAN single point, 2 runs (7 atoms): 19 s (288 k-points, light settings) and 33 s (50 k-points, spin-polarised) on 4 vCPUs (Intel Xeon).", "r²SCAN single point, 9 runs: from 5 s to 11 s (both of those: 7 atoms, 288 k-points, spin-polarised, light settings) on 16 vCPUs, summing to 78 s.", "r²SCAN relaxation, 2 runs (7 atoms, 240 k-points, spin-polarised, 6 steps): 13 to 15 s each on 16 vCPUs (AMD EPYC).", "r²SCAN single point with band energies (7 atoms, 288 k-points, bands at 386 k-points): 6 s on 16 vCPUs (AMD EPYC).", "Together these used 34 vCPU-minutes."]}}